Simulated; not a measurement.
{"formula": "KHgSbBr6", "space_group": "P312", "property": "effective masses", "method": {"name": "r²SCAN+rVV10 without spin–orbit coupling or phonons, as the bare bands' conductivity masses, averaged over each edge's carriers at 300 K", "program": "The DFT code and BoltzTraP2 26.3.1", "known_error": "We have no test on bands as narrow as its holes', whose masses depend strongly on the functional, and whose real carriers often hop as small polarons, while in our tests the electrons' masses of 12 semiconductors were 8% off HSE06's."}, "notes": ["A carrier's mass is the harmonic mean over directions.", "The distance to the next band is the least at one k-point, among the states within 0.1 eV of the edge.", "Spin–orbit coupling on its heavy atoms can change the masses markedly.", "The remaining notes are on the crystal's structure and ground state.", "The gap of a halide in r²SCAN+rVV10 is typically 25 to 35% too narrow, by our tests."], "values": {"electron_mass_mₑ": 0.73, "electron_masses_by_direction_mₑ": {"in the ab plane": 0.76, "along c": 0.67}, "electron_density_of_states_mass_mₑ": 0.68, "effective_density_of_conduction_states_at_300_K_per_cm3": 1.4e+19, "conduction_bottom_at": "Γ", "distance_to_the_next_conduction_band_eV": 1.18, "hole_mass_mₑ": 3.3, "hole_masses_by_direction_mₑ": {"in the ab plane": 5.7, "along c": 1.8}, "hole_density_of_states_mass_mₑ": 4.4, "effective_density_of_valence_states_at_300_K_per_cm3": 2.4e+20, "valence_top_at": "A", "distance_to_the_next_valence_band_eV": 0.49}, "structure": {"cell": {"a": 7.234, "c": 6.899}, "sites": [["K", "1a", 0, 0, 0], ["Hg", "1d", "1/3", "2/3", 0.5], ["Sb", "1f", "2/3", "1/3", 0.5], ["Br", "6l", 0.3693, -0.0002, 0.2629]], "relaxed_in": "r²SCAN+rVV10", "starting_structure": "a calculated one from the Alexandria database"}, "ground_state": {"method": "r²SCAN+rVV10", "program": "dft", "energy_above_hull_meV_per_atom": 46, "magnetic_order": "none"}, "run_times": {"this_property": ["r²SCAN+rVV10 single point with band energies (9 atoms, 4×4×4 k-mesh, bands at 34 k-points): 23 s on 4 vCPUs (Intel Xeon).", "r²SCAN+rVV10 single point with band energies, 4 runs (9 atoms, 4×4×4 k-mesh): from 12 s (bands at 171 k-points) to 54 s (bands at 320 k-points) on 16 vCPUs (Intel Xeon), summing to 1.9 min.", "BoltzTraP2, band interpolation and Boltzmann transport (9 atoms, 2 bands, 233 irreducible k-points): 4 s on 4 vCPUs (AMD EPYC).", "Together these used 33 vCPU-minutes."]}}